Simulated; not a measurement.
{"formula": "Cd2ZnSe2S", "space_group": "Cmc2_1", "property": "second-order optical susceptibility", "method": {"name": "r²SCAN perturbation theory to third order, for the electrons at low frequency with the ions held, on the structure from r²SCAN+rVV10", "program": "The DFT code, with our own scripts for the figures over directions", "known_error": "In our tests on CdTe, ZnGeP₂, GaAs and ZnO, whose gaps in r²SCAN are under 1.5 eV, the largest entries were 1.2, 1.2, 1.35 and 3.2 times those measured with infrared light (ZnO's by Zu et al., arXiv:2304.14532), and a smaller entry was far rougher."}, "notes": ["The response has local fields but no excitons, and keeps r²SCAN's own gap, which is about 1.5 eV on its k-mesh, though a mesh can miss the band edges.", "d is half of χ⁽²⁾, in Voigt's notation with x, y and z along a, b and c. Symmetry, and Kleinman's at low frequency, gives the entries that aren't listed, and all change sign in the inverted crystal.", "A powder's d is Kurtz and Perry's root mean square over orientations, which ignores phase matching. The largest d is a size, without its sign.", "Miller's ratio is the powder's d over the cube of the mean linear susceptibility.", "The remaining notes are on the crystal's structure and ground state.", "The gap in r²SCAN+rVV10 is typically 20 to 30% too narrow, by our tests."], "structure": {"cell": {"a": 12.505, "b": 7.166, "c": 6.708}, "sites": [["Cd", "8b", 0.1588, 0.1754, 0], ["Zn", "4a", 0, 0.3515, 0.4833], ["Se", "8b", 0.1557, 0.1793, 0.6059], ["S", "4a", 0, 0.3563, 0.1348]], "relaxed_in": "r²SCAN+rVV10", "starting_structure": "a calculated one from the Alexandria database"}, "values": {"powder_d_pm_per_V": 10.3, "largest_d_with_pump_and_harmonic_polarised_alike_pm_per_V": 19.3, "light_polarised_for_that_d": "along c", "d_pm_per_V": {"d33": -19.3, "d32": 9.46, "d31": 9.05}, "refractive_indices_for_light_polarised": {"along a": 2.473, "along b": 2.454, "along c": 2.461}, "miller_ratio_pm_per_V": 0.079}, "ground_state": {"method": "r²SCAN+rVV10", "program": "dft", "energy_above_hull_meV_per_atom": 22, "magnetic_order": "none"}, "run_times": {"this_property": ["r²SCAN DFPT Raman tensors and χ⁽²⁾ with their ground state (12 atoms, 4×4×4 k-mesh, 7×7×7 k-mesh for the density and further k-points of its own for the field's response): 12 min on 16 vCPUs (AMD EPYC)."]}}